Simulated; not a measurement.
{"formula": "Nb2Te", "space_group": "P4/nmm", "property": "electron–phonon coupling and superconductivity", "method": {"name": "Harmonic phonons and their coupling to the electrons by linear response in r²SCAN, without spin–orbit coupling, and then the isotropic Eliashberg equations, with an assumed μ* of 0.13, the conventional value (arXiv:cond-mat/9604124), which we take at the phonons' root mean square energy", "program": "dft", "known_error": "In our tests on 39 superconductors it gave 0.3 to 5.5 times the measured transition temperature, and typically 1.3 times, on 20 its λ was typically 1.5 times the value inferred from experiment, and a few metals that hardly superconduct, or don't, got transitions of up to 12 K."}, "notes": ["The mesh of phonons stands for a supercell 14 Å wide. The electrons' smearing of 0.4 eV, with which the phonons were calculated, can hide a weak charge-density wave. For the sums over the Fermi surface, the phonons and their coupling were interpolated onto a much denser mesh.", "Our own script gets the gap at 0 K, which is Δ and not 2Δ, from the isotropic transition by Mitrović's fit, the coherence length from that gap, and the penetration depth from λ and the plasma energy, as means over directions for a crystal without defects."], "caution": "Some of these results are doubtful; see the notes after them.", "structure": {"origin_choice": 2, "cell": {"a": 3.48, "c": 10.699}, "sites": [["Nb", "2c", 0.25, 0.25, 0.0704], ["Nb", "2c", 0.25, 0.25, 0.7825], ["Te", "2c", 0.25, 0.25, 0.3528]], "relaxed_in": "r²SCAN+rVV10", "starting_structure": "a calculated one, made by putting other elements into a structure from the Materials Project or the Crystallography Open Database and relaxing it with the learned potential PET-OMat"}, "values": {"electron_phonon_coupling_lambda": 1.07, "lambda_by_the_element_that_moves": {"Nb": 0.59, "Te": 0.48}, "three_lowest_branches_share_of_lambda_percent": 39, "most_strongly_coupled_share_of_the_zone_that_gives_half_of_lambda_percent": 39, "superconducting_temperature_K": 9.7, "superconducting_temperature_at_other_mu_star_K": {"0.10": 12, "0.16": 8.0}, "superconducting_temperature_anisotropic_K": 11, "superconducting_temperature_by_mcmillans_formula_K": 9.8, "superconducting_temperature_by_allen_and_dynes_formula_K": 10, "superconducting_gap_meV": 1.6, "gap_spread_percent": 53, "london_penetration_depth_nm": 120, "coherence_length_nm": 14, "sommerfeld_coefficient_with_phonon_enhancement_mJ_per_K2_per_mol_of_formula_units": 14, "states_of_both_spins_at_fermi_level_per_eV_per_atom": 0.93, "plasma_energy_eV": 2.3, "root_mean_square_fermi_speed_1e6_m_per_s": 0.22, "coupling_weighted_logarithmic_mean_phonon_energy_meV": 13, "coupling_weighted_root_mean_square_phonon_energy_meV": 16, "lambda_times_mean_square_phonon_energy_meV2": 270, "phonon_energy_below_which_half_of_lambda_lies_meV": 13, "highest_phonon_energy_meV": 30}, "ground_state": {"method": "r²SCAN+rVV10", "program": "dft", "energy_above_hull_meV_per_atom": 3, "magnetic_order": "none"}, "notes_on_the_results": {"notes": ["The values aren't for the structure given, but for the one to which it relaxes again in r²SCAN without dispersion forces, where its volume is 2.9% larger and its cell's proportions change by 2%.", "The density of states is averaged over much less than 0.1 eV, and a mean over that range differs from it.", "The anisotropic transition temperature is from equations that let the gap vary over the Fermi surface, and follow the density of states away from the Fermi level. At a quarter of that temperature, the middle 90% of the states at the Fermi level have gaps of 1.39 to 2.33 meV, a spread of 53% of their mean.", "With an eighth of the points on the mesh for the Fermi surface, λ comes out within 1%, and the transition 0.3 K higher. The full mesh's density of states is within 3% of the converged one. The phonons' own mesh wasn't refined. At q = (0, 0, 0.5), q = (0.5, 0, 0.5) and q = (0.5, 0.5, 0.5) in the reciprocal axes of the cell that is given, where a distortion would double the primitive cell, the phonons are merely interpolated, so an instability there could be missed.", "The Fermi level lies on a narrow peak, where the density of states is 40% above its mean over about 0.2 eV either way. The smeared phonons don't feel that peak, and scattering would wash it out, so λ may be too high."]}, "run_times": {"this_property": ["r²SCAN single point (6 atoms, 100 k-points): 4 s on 4 vCPUs (AMD EPYC).", "r²SCAN relaxation (6 atoms, 288 k-points, 6 steps): 14 s on 4 vCPUs (AMD EPYC).", "r²SCAN relaxation (6 atoms, 726 k-points, 5 steps): 8 s on 16 vCPUs (AMD EPYC).", "r²SCAN DFPT electron–phonon coupling with its ground state, Boltzmann resistivity and Eliashberg equations (6 atoms, 128 k-points, 16-point q-mesh, 3,456-point fine k- and q-mesh): 21 min on 16 vCPUs (AMD EPYC).", "Together these used 5.5 vCPU-hours."]}}